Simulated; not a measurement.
{"formula": "IrPd2Pt6", "space_group": "C2/m", "property": "a calculation that gave no result", "of": {"calculation": "a calculation of field gradients", "settings": {"element": "Ir", "spin_orbit": false}}, "method": {"name": "a calculation of field gradients, for the crystal as relaxed in r²SCAN", "program": "dft"}, "caution": "The crystal's structure or ground state is in some doubt; see the notes after the results.", "structure": {"cell": {"a": 14.382, "b": 2.77, "c": 8.333, "beta": 125.18}, "sites": [["Ir", "2a", 0, 0, 0], ["Pd", "4i", 0.3341, 0, 0.9997], ["Pt", "4i", 0.0014, 0, 0.6698], ["Pt", "4i", 0.3331, 0, 0.3323], ["Pt", "4i", 0.336, 0, 0.6727]], "relaxed_in": "r²SCAN", "starting_structure": "a calculated one from the Alexandria database"}, "ground_state": {"method": "r²SCAN", "program": "dft", "energy_above_hull_meV_per_atom": 56, "magnetic_order": "ferromagnetic", "kind_of_order_is_decided_in_this_method": false}, "notes_on_the_results": {"notes": ["The electrons settled in another state when they were calculated again.", "The remaining notes are on the crystal's structure and ground state.", "The magnetic order is undecided, since the lowest states are too close to rank with confidence. DFT often gives a metal weak moments that the real one lacks, so this one's may not be real.", "The moments vanish in a run with spin–orbit coupling, so the magnetic order that is given may exist only without it."]}, "run_times": {"this_calculation": ["r²SCAN single point with electric field gradients, 2 runs (9 atoms, 1,536 k-points, spin-polarised, 800 eV cutoff): 3.7 to 5.0 min each on 16 vCPUs (AMD EPYC)."]}}